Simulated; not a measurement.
{"formula": "Ba3Ir", "space_group": "Cmmm", "property": "orbital make-up of the electronic states", "method": {"name": "r²SCAN+rVV10, with Löwdin's projections of the states", "program": "our DFT code", "known_error": "In our tests on 61 crystals, our DFT code and VASP agreed within 0.05 eV on a centre and 1 point on a share nine times in ten, but another choice of orbitals often changes a share by 10 to 60% of itself, and typically moves a centre by 0.1 eV, or by 0.3 for an early metal's d and 0.7 for a metal's p."}, "notes": ["Our DFT code projects the states on free atoms' orbitals, made orthogonal by Löwdin's method, and our own script averages over energy, so counts and shares are approximate.", "A shell's centre is the mean energy of the middle 80% of its filled states, over all its element's atoms, and its marks are the means around their 10% and 90% points. Its count includes its share of the bonds, so a formally empty shell has one too.", "Energies are from the Fermi level, and states are counted down to −12 eV, or −17 for Ba 5p. A shell may have gaps between its marks, so its centre is a mean and needn't be a level. Weight in a distant band can pull a mark far out, and the centre too.", "Densities of states are of both spins, and are converged to about 5%, except beside narrow peaks and in dips. Those at the Fermi level are averaged over about 0.1 eV, so beside a steep edge they take in its tail.", "The rest of the states lies in shells that aren't named, such as most elements' outer s, or in no orbital, as between the atoms. Most metals' empty p shells aren't projected on, so their neighbours' counts and shares take in part of that weight.", "The empty d shell of Ba is projected on for the shares, and not for the counts.", "The d shell of Ba is wide enough to take in part of the neighbours' states, so its weight at the Fermi level can be too high.", "These states are calculated without spin–orbit coupling, which would split Ba 5p and Ir 5d."], "values": {"filled_shells": {"Ba 5p": {"electrons_per_atom": 6.0, "centre_eV": -13.92, "lower_mark_eV": -14.2, "upper_mark_eV": -13.7}, "Ir 5d": {"electrons_per_atom": 8.9, "centre_eV": -1.71, "lower_mark_eV": -2.1, "upper_mark_eV": -1.3}}, "states_at_the_fermi_level_per_eV_per_atom": 0.63, "mean_states_per_eV_per_atom_in_ranges_from_the_fermi_level": {"−1.5 to 0 eV": 0.85, "−0.3 to 0 eV": 0.71, "0 to 0.3 eV": 0.46, "0 to 1.5 eV": 0.95}, "shares_at_the_fermi_level_percent": {"Ba 5d": 68, "Ir 5d": 5, "the rest": 26}, "states_at_the_fermi_level_per_eV_per_atom_of_its_element": {"Ba 5d": 0.58, "Ir 5d": 0.14}}, "structure": {"cell": {"a": 6.205, "b": 13.928, "c": 4.468}, "sites": [["Ba", "2a", 0, 0, 0], ["Ba", "4j", 0, 0.355, 0.5], ["Ir", "2b", 0.5, 0, 0]], "relaxed_in": "r²SCAN+rVV10", "starting_structure": "a calculated one from the Alexandria database"}, "ground_state": {"method": "r²SCAN+rVV10", "program": "our DFT code", "energy_above_hull_meV_per_atom": null, "magnetic_order": "antiferromagnetic"}, "notes_on_the_results": {"notes": ["Within 1.5 eV of the Fermi level the density of states, per eV and atom and averaged over about 0.1 eV, is highest (2.37) at the lower end of that range. Within 1.5 eV of the Fermi level it is lowest (0.41) at +0.15 eV.", "The remaining notes are on the crystal's structure and ground state.", "The spin density's absolute value adds up to 0.95 μB per formula unit, and the moments within atomic spheres, without their signs, to 0.06. Before it's relaxed, this state lies 9.3 meV per atom below the one without spin. Another pattern of the spins is too close in energy to rank, so the pattern is in doubt, and with it the bands near the Fermi level. DFT often gives a metal weak moments that the real one lacks, so this one's may not be real.", "The energy above the hull has no value, since the competing phases weren't searched for spins that no one atom holds, which could lower them too. The crystal's state without spin lies at least 78 meV per atom above the hull, by our list of measured and predicted phases in the same method, and perhaps much more. Another structure of this formula, one from Alexandria in space group P6_3/mcm, lies 30 meV per atom below the crystal's state without spin."]}, "run_times": {"this_property": ["Our DFT code, r²SCAN+rVV10 single point with density of states, 2 runs (8 atoms, 144 k-points, 825-point k-mesh for the density of states, spin-polarised): 7.0 to 12 min each on 4 vCPUs (Intel Xeon).", "Our DFT code, r²SCAN+rVV10 single point with density of states, 2 runs (8 atoms, 144 k-points, 825-point k-mesh for the density of states, spin-polarised): 2.1 to 2.3 min each on 16 vCPUs (Intel Xeon).", "Together these used 2.4 vCPU-hours.", "Of these, the runs added for the analysis of the shells (methods run: r²SCAN+rVV10) used 80 vCPU-minutes.", "Of these, the runs added for the analysis of the Fermi level (methods run: r²SCAN+rVV10) used 64 vCPU-minutes.", "A calculation may also rest on runs that weren't added for it."]}}